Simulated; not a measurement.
{"formula": "Sr2RhPtIn4", "space_group": "Amm2", "property": "Bader charges", "method": {"name": "r²SCAN, with Bader's analysis of the density", "program": "our DFT code", "known_error": "In our tests on over 100 crystals, our DFT code's and VASP's mean charges of an element differed by 0.01 e in the median, and by about 0.3 e at most, in perchlorates, where our DFT code's match a calculation with all the electrons."}, "notes": ["A Bader charge is not an oxidation state: in a salt it's usually smaller, and in an alloy it also counts how the atoms share the space.", "Our own script averages the atoms' charges, and gives any maximum of the density on a bond between two like atoms of a non-metal or metalloid to those atoms.", "Electrons between the atoms, as in an electride, count as an atom's unless the density has a maximum there.", "The values leave out spin–orbit coupling."], "structure": {"cell": {"a": 7.958, "b": 4.478, "c": 10.948}, "sites": [["Sr", "2a", 0, 0, 0], ["Sr", "2b", 0.5, 0, 0.1178], ["Rh", "2a", 0, 0, 0.2755], ["Pt", "2b", 0.5, 0, 0.8381], ["In", "4c", 0.1922, 0, 0.714], ["In", "4c", 0.3013, 0, 0.4013]], "relaxed_in": "r²SCAN", "starting_structure": "a calculated one from the Open Quantum Materials Database"}, "values": {"mean_charges_e": {"Sr": 1.36, "Rh": -1.19, "Pt": -1.5, "In": -0.01}, "mean_basin_volumes_Å3": {"Sr": 19.6, "Rh": 24.8, "Pt": 27.9, "In": 25.8}}, "ground_state": {"method": "r²SCAN", "program": "our DFT code", "energy_above_hull_meV_per_atom": 0, "magnetic_order": "none"}, "run_times": {"this_property": ["Our DFT code, r²SCAN single point with Bader charges (8 atoms, 480 k-points): 34 s on 4 vCPUs (AMD EPYC)."]}}